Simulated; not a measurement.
{"formula": "Na2In", "space_group": "C222_1", "property": "orbital make-up of the electronic states", "method": {"name": "r²SCAN, with Löwdin's projections of the states", "program": "our DFT code", "known_error": "In our tests on 61 crystals, our DFT code and VASP agreed within 0.05 eV on a centre and 1 point on a share nine times in ten, but another choice of orbitals often changes a share by 10 to 60% of itself, and typically moves a centre by 0.1 eV, or by 0.3 for an early metal's d and 0.7 for a metal's p."}, "notes": ["Our DFT code projects the states on free atoms' orbitals, made orthogonal by Löwdin's method, and our own script averages over energy, so counts and shares are approximate.", "A shell's centre is the mean energy of the middle 80% of its filled states, over all its element's atoms, and its marks are the means around their 10% and 90% points. Its count includes its share of the bonds, so a formally empty shell has one too.", "Energies are from the Fermi level, and states are counted down to −17 eV. A shell may have gaps between its marks, so its centre is a mean and needn't be a level. Weight in a distant band can pull a mark far out, and the centre too.", "Densities of states are of both spins, and are converged to about 5%, except beside narrow peaks and in dips. Those at the Fermi level are averaged over about 0.1 eV, so beside a steep edge they take in its tail.", "The rest of the states lies in shells that aren't named, such as most elements' outer s, or in no orbital, as between the atoms. Most metals' empty p shells aren't projected on, so their neighbours' counts and shares take in part of that weight.", "These states are calculated without spin–orbit coupling, which would split In 5p."], "caution": "The crystal's structure or ground state is in some doubt; see the notes after the results.", "structure": {"cell": {"a": 8.787, "b": 13.744, "c": 11.632}, "sites": [["Na", "4a", 0.0888, 0, 0], ["Na", "4b", 0, 0.5663, 0.25], ["Na", "8c", 0.0887, 0.3622, 0.4171], ["Na", "8c", 0.1989, 0.1988, 0.1688], ["Na", "8c", 0.2256, 0.1223, 0.4577], ["In", "8c", 0.0435, 0.2128, 0.8775], ["In", "8c", 0.1742, 0.0523, 0.724]], "relaxed_in": "r²SCAN", "starting_structure": "a calculated one from the Materials Project"}, "values": {"filled_shells": {"In 5s": {"electrons_per_atom": 1.4, "centre_eV": -4.93, "lower_mark_eV": -7.5, "upper_mark_eV": -1.9}, "In 5p": {"electrons_per_atom": 2.6, "centre_eV": -1.57, "lower_mark_eV": -5.0, "upper_mark_eV": -0.4}}, "states_at_the_fermi_level_per_eV_per_atom": 0.076, "mean_states_per_eV_per_atom_in_ranges_from_the_fermi_level": {"−1.5 to 0 eV": 0.44, "−0.3 to 0 eV": 0.25, "0 to 0.3 eV": 0.13, "0 to 1.5 eV": 0.33}, "shares_at_the_fermi_level_percent": {"In 5p": 67, "In 5s": 7, "the rest": 26}, "states_at_the_fermi_level_per_eV_per_atom_of_its_element": {"In 5s": 0.016, "In 5p": 0.15}}, "ground_state": {"method": "r²SCAN", "program": "our DFT code", "energy_above_hull_meV_per_atom": 0, "magnetic_order": "none"}, "notes_on_the_results": {"notes": ["Within 1.5 eV of the Fermi level the density of states, per eV and atom and averaged over about 0.1 eV, is highest (0.61) at −0.70 eV. It stays above half of that from −2.12 to −0.18 eV, which reaches beyond those 1.5 eV. Within 1.5 eV of the Fermi level it is lowest (0.064) at +0.05 eV.", "The remaining notes are on the crystal's structure and ground state.", "Learned potentials relaxed some other structures of this formula and put them higher, and DFT didn't calculate them, so one may still be lower."]}, "run_times": {"this_property": ["Our DFT code, r²SCAN single point with density of states (24 atoms, 75 k-points, 486-point k-mesh for the density of states): 2.5 min on 16 vCPUs (AMD EPYC)."]}}